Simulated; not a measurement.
{"formula": "Ti6Fe5Cu", "space_group": "Immm", "property": "electric field gradients and quadrupole couplings", "method": {"name": "r²SCAN", "program": "dft", "known_error": "In our tests on 74 crystals, none a known magnet or with a U, 83 quadrupole couplings lay typically 10% from the measured ones, but small ones can be far off, and in four salts with nearly degenerate d orbitals Fe's Mössbauer splittings were mostly 1.6 to 3 times too large."}, "notes": ["The gradients are for atoms at rest. Vzz is the tensor's principal value of largest size. A coupling is the size of eQVzz/h, for the isotope's tabulated quadrupole moment Q (Stone, IAEA, INDC(NDS)-0833, 2021). A site's number counts its element's sites in the structure's order.", "The gradients are those of the magnetic state, whose order, uneven filling of the orbitals or slight distortion can give a site a gradient or an asymmetry that the structure's symmetry forbids. Where it makes a site's atoms differ, the largest is given. An NQR line leaves out the hyperfine field of that order, which would split it.", "The remaining notes are on the crystal's structure and ground state.", "r²SCAN puts the magnetic metals Cr, Fe and Co too low in energy beside many of their compounds, so one that has been made can seem unstable, most of all where that element is among its competing phases.", "r²SCAN can give a metal moments that are too large, or that the real one lacks, and can choose the wrong order."], "caution": "Some of these results are doubtful; see the notes after them.", "structure": {"cell": {"a": 4.244, "b": 5.999, "c": 12.742}, "sites": [["Ti", "4g", 0, 0.242, 0], ["Ti", "8l", 0, 0.2532, 0.3307], ["Fe", "2b", 0, 0.5, 0.5], ["Fe", "4i", 0, 0, 0.1663], ["Fe", "4j", 0.5, 0, 0.3353], ["Cu", "2c", 0.5, 0.5, 0]], "relaxed_in": "r²SCAN", "starting_structure": "a calculated one from the Alexandria database"}, "values": {"sites": {"Ti1": {"Vzz_1e21_V_per_m2": 1.16, "asymmetry": 0.37, "isotope": "49Ti", "quadrupole_coupling_size_MHz": 6.92, "highest_NQR_line_MHz": 1.46}, "Ti2": {"Vzz_1e21_V_per_m2": 0.83, "asymmetry": 0.57, "isotope": "49Ti", "quadrupole_coupling_size_MHz": 4.97, "highest_NQR_line_MHz": 1.03}, "Fe1": {"Vzz_1e21_V_per_m2": 1.9, "asymmetry": 0.16}, "Fe2": {"Vzz_1e21_V_per_m2": null}, "Fe3": {"Vzz_1e21_V_per_m2": -0.67, "asymmetry": 0.93}, "Cu": {"Vzz_1e21_V_per_m2": 0.12, "asymmetry": 0.32, "Vzz_axis": "along c", "isotope": "63Cu", "quadrupole_coupling_size_MHz": 0.642, "highest_NQR_line_MHz": 0.326}}}, "ground_state": {"method": "r²SCAN", "program": "dft", "energy_above_hull_meV_per_atom": 30, "magnetic_order": "ferrimagnetic"}, "notes_on_the_results": {"notes": ["In 10²¹ V/m², Vzz comes out as +0.16 (asymmetry 0.42) at Fe2. That isn't given as a value, since it changes much with the k-points.", "At Cu, a coarser mesh of k-points changes the gradient by 25%.", "By Löwdin's projections, Cu's d orbitals hold 9.64 electrons, and dxy + dx²−y² − (dxz + dyz)/2 − dz² is 0.00, with z along the axis of Vzz. These counts move charge from anions to cations, so they compare only between sites with like neighbours, and to about 0.03 electron. A positive imbalance makes Vzz more positive, but uneven p orbitals, which aren't counted, often outweigh it.", "At Ti1, Ti2, Fe1 and Fe3, a coarser mesh of k-points may change the gradient by up to a quarter, or by 0.04 × 10²¹ V/m² where it is small.", "Where the asymmetry is near 1, Vzz's sign and axis say little."]}, "run_times": {"this_property": ["r²SCAN single point with electric field gradients, 2 runs (12 atoms, spin-polarised): 45 s (540 k-points) and 1.9 min (1,125 k-points) on 16 vCPUs (AMD EPYC).", "r²SCAN single point (12 atoms, 540 k-points, spin-polarised): 51 s on 16 vCPUs (AMD EPYC).", "Together these used 56 vCPU-minutes."]}}